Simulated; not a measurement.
{"formula": "Cd2AsBr", "space_group": "I-42d", "property": "band gap", "method": {"name": "HSE06, without phonons or spin–orbit coupling, but for the values that name the coupling", "program": "dft", "known_error": "In our tests on 150 semiconductors to which it gave 1 to 4 eV, HSE06 missed the measured gap by 0.3 eV on average, and was up to about 1 eV too narrow in ionic ones."}, "notes": ["HSE06's band edges were sought on its k-mesh, at points where the ground state's bands lie at or near their edges, and where its own levels pointed to a narrower gap. So a place that symmetry doesn't fix is usually taken from those bands, and is only rough.", "Coordinates of k are in the reciprocal axes of the conventional cell."], "values": {"band_gap_eV": 1.38, "gap_type": "indirect", "valence_top_at": "near k = (0.31, 0.31, 0)", "conduction_bottom_at": "Γ", "least_direct_gap_eV": 1.45, "least_direct_gap_at": "Γ", "band_gap_with_spin_orbit_eV": 1.37}, "structure": {"cell": {"a": 6.155, "c": 12.921}, "sites": [["Cd", "8d", 0.1991, 0.25, 0.125], ["As", "4a", 0, 0, 0], ["Br", "4b", 0, 0, 0.5]], "relaxed_in": "r²SCAN+rVV10", "starting_structure": "a calculated one from the Alexandria database"}, "ground_state": {"method": "r²SCAN+rVV10", "program": "dft", "energy_above_hull_meV_per_atom": 48, "band_gap_eV": 0.93, "magnetic_order": "none"}, "notes_on_the_results": {"notes": ["The gap with spin–orbit coupling is HSE06's, less the 0.01 eV that the coupling takes from the gap in r²SCAN on this structure."]}, "run_times": {"this_property": ["HSE06 single point with band energies (8 atoms, 75 k-points, bands at 5 k-points): 45 s on 16 vCPUs (AMD EPYC).", "r²SCAN single point, 2 runs (8 atoms): 14 s (36 k-points) and 21 s (147 k-points) on 4 vCPUs (Intel Xeon).", "r²SCAN single point with band energies, 2 runs (8 atoms, 5×5×5 k-mesh): 21 s (bands at 10 k-points) and 47 s (bands at 62 k-points) on 4 vCPUs (Intel Xeon).", "r²SCAN+SOC single point with band energies (8 atoms, 75 k-points, with a search for the band edges over many further k-points): 49 s on 16 vCPUs (Intel Xeon).", "Together these used 32 vCPU-minutes.", "Of these, the runs added for a study of the band edges with spin–orbit coupling (methods run: r²SCAN, r²SCAN+SOC) used 20 vCPU-minutes.", "A calculation may also rest on runs that weren't added for it."]}}